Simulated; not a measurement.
{"formula": "Li2HgZnF8", "space_group": "C2/m", "property": "plasma frequency and Fermi velocity", "method": {"name": "r²SCAN", "program": "The DFT code and BoltzTraP2 26.3.1", "known_error": "In our tests on 28 metals, its plasma frequencies missed the measured ones by 13% in the median and were mostly too high, most of all in the magnets Fe and FeSn, at 1.7 and 2.6 times the measured."}, "notes": ["BoltzTraP2 interpolated the bands from 1145 irreducible k-points. The sums over the Fermi surface are at 300 K, without spin–orbit coupling. The plasma frequency is Drude's, unscreened. All electrons are taken to have one mean free path λ, which isn't calculated. Correlations that make electrons heavier are left out.", "These are the figures of the magnetic order that is given, and can change much with that order.", "The remaining notes are on the crystal's structure and ground state.", "Without a U, r²SCAN can turn an insulating oxide or halide with moments into a metal.", "r²SCAN can give a metal moments that are too large, or that the real one lacks, and can choose the wrong order."], "caution": "Some of these results are doubtful; see the notes after them.", "structure": {"cell": {"a": 6.609, "b": 6.373, "c": 6.683, "beta": 95.12}, "sites": [["Li", "4i", 0.492, 0, 0.7192], ["Hg", "2a", 0, 0, 0], ["Zn", "2c", 0, 0, 0.5], ["F", "4g", 0, 0.3153, 0], ["F", "4h", 0, 0.2956, 0.5], ["F", "4i", 0.1989, 0, 0.2541], ["F", "4i", 0.2038, 0, 0.7163]], "relaxed_in": "r²SCAN", "starting_structure": "a calculated one from the Alexandria database"}, "values": {"plasma_frequency_eV": 1.62, "rms_fermi_velocity_1e5_m_per_s": 2.2, "resistivity_times_mean_free_path_1e-16_ohm_m2": 42.1, "lowest_plasma_frequency_eV": 0.2, "highest_plasma_frequency_eV": 2.76, "resistivity_times_mean_free_path_along_best_axis_1e-16_ohm_m2": 14.6, "resistivity_times_mean_free_path_along_worst_axis_1e-16_ohm_m2": null, "spin_polarisation_of_current_percent": -4}, "ground_state": {"method": "r²SCAN", "program": "dft", "energy_above_hull_meV_per_atom": 35, "magnetic_order": "ferromagnetic", "kind_of_order_is_decided_in_this_method": false}, "notes_on_the_results": {"notes": ["The plasma frequency is 2.76 eV along b, 0.49 at 4° from [101] and 0.20 at 5° from [10−1], with a root mean square of 1.62.", "The resistivity times λ is 14.6 × 10⁻¹⁶ Ω m² along b, 418 at 5° from [101] and 2000 at 6° from [10−1], with a harmonic mean of 42.1. A product of over 999 isn't given as a value, since it is only rough, and the k-mesh's noise can make it far too low.", "The mean plasma frequency is 1.13 eV for the majority spin and 1.17 eV for the minority spin, which add in squares. In these sums the two spins have 0.12 and 0.12 states per eV and atom, with root-mean-square velocities of 2.17 and 2.24 × 10⁵ m/s. With one relaxation time, the current's spin polarisation is 4%, in favour of the minority spin.", "Its free electrons move almost only along one direction. Such a metal often opens a gap by a Peierls distortion, which needs a larger cell or less symmetry than the relaxation allows.", "The remaining notes are on the crystal's structure and ground state.", "The magnetic order is undecided, since the lowest states are too close to rank with confidence."]}, "run_times": {"this_property": ["r²SCAN single point with band energies, 6 runs (12 atoms, 768 k-points, spin-polarised): from 32 s (bands at 572 k-points) to 1.9 min (bands at 320 k-points) on 16 vCPUs (Intel Xeon), summing to 5.9 min.", "BoltzTraP2, band interpolation and Boltzmann transport, 3 runs (12 atoms, 4 bands): from 2 s (164 irreducible k-points) to 6 s (1,145 irreducible k-points) on 4 vCPUs (AMD EPYC), summing to 10 s.", "Together these used 95 vCPU-minutes."]}}